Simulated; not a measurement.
{"formula": "Hf4NiAs", "space_group": "I422", "property": "orbital make-up of the electronic states", "method": {"name": "r²SCAN, with Löwdin's projections of the states", "program": "our DFT code", "known_error": "In our tests on 61 crystals, our DFT code and VASP agreed within 0.05 eV on a centre and 1 point on a share nine times in ten, but another choice of orbitals often changes a share by 10 to 60% of itself, and typically moves a centre by 0.1 eV, or by 0.3 for an early metal's d and 0.7 for a metal's p."}, "notes": ["Our DFT code projects the states on free atoms' orbitals, made orthogonal by Löwdin's method, and our own script averages over energy, so counts and shares are approximate.", "A shell's centre is the mean energy of the middle 80% of its filled states, over all its element's atoms, and its marks are the means around their 10% and 90% points. Its count includes its share of the bonds, so a formally empty shell has one too.", "Energies are from the Fermi level, and states are counted down to −12 eV, or −17 for Hf 5d, As 4s and As 4p. A shell may have gaps between its marks, so its centre is a mean and needn't be a level. Weight in a distant band can pull a mark far out, and the centre too.", "Densities of states are of both spins, and are converged to about 5%, except beside narrow peaks and in dips. Those at the Fermi level are averaged over about 0.1 eV, so beside a steep edge they take in its tail.", "The rest of the states lies in shells that aren't named, such as most elements' outer s, or in no orbital, as between the atoms. Most metals' empty p shells aren't projected on, so their neighbours' counts and shares take in part of that weight.", "These states are calculated without spin–orbit coupling, which would split Hf 5d."], "structure": {"cell": {"a": 6.431, "c": 5.341}, "sites": [["Hf", "8j", 0.1597, 0.6597, 0.25], ["Ni", "2a", 0, 0, 0], ["As", "2b", 0, 0, 0.5]], "relaxed_in": "r²SCAN", "starting_structure": "a calculated one from the Alexandria database"}, "values": {"filled_shells": {"Hf 5d": {"electrons_per_atom": 3.1, "centre_eV": -1.82, "lower_mark_eV": -5.0, "upper_mark_eV": -0.3}, "Ni 3d": {"electrons_per_atom": 8.8, "centre_eV": -2.22, "lower_mark_eV": -3.1, "upper_mark_eV": -0.9}, "As 4s": {"electrons_per_atom": 1.4, "centre_eV": -12.34, "lower_mark_eV": -12.7, "upper_mark_eV": -8.5}, "As 4p": {"electrons_per_atom": 3.7, "centre_eV": -4.53, "lower_mark_eV": -6.3, "upper_mark_eV": -1.9}}, "states_at_the_fermi_level_per_eV_per_atom": 1.04, "mean_states_per_eV_per_atom_in_ranges_from_the_fermi_level": {"−1.5 to 0 eV": 0.98, "−0.3 to 0 eV": 0.93, "0 to 0.3 eV": 0.9, "0 to 1.5 eV": 0.63}, "shares_at_the_fermi_level_percent": {"Hf 5d": 77, "Ni 3d": 9, "As 4p": 2, "the rest": 11}, "states_at_the_fermi_level_per_eV_per_atom_of_its_element": {"Hf 5d": 1.21, "Ni 3d": 0.56, "As 4s": 0.006, "As 4p": 0.14}}, "ground_state": {"method": "r²SCAN", "program": "our DFT code", "energy_above_hull_meV_per_atom": 31, "magnetic_order": "none"}, "notes_on_the_results": {"notes": ["Within 1.5 eV of the Fermi level the density of states, per eV and atom and averaged over about 0.1 eV, is highest (1.46) at −0.85 eV. It stays above half of that from −1.23 to +0.47 eV. Within 1.5 eV of the Fermi level it is lowest (0.33) at +0.75 eV."]}, "run_times": {"this_property": ["Our DFT code, r²SCAN single point with density of states (6 atoms, 9×9×9 k-mesh, 16×16×16 k-mesh for the density of states): 30 s on 16 vCPUs (AMD EPYC)."]}}